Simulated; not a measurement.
{"formula": "CaP2O6", "space_group": "Cc", "property": "surface energy and band edges", "of": {"face": "(1 1 -1)", "terminations": ["O, with O at 0.52 Å beneath it as cut", "O, with O at 0.36 Å beneath it as cut"]}, "method": {"name": "r²SCAN on a slab", "program": "dft"}, "notes": ["The cut isn't flat, but goes round some atoms.", "The cut breaks 9.8 Ca–O (2.30 to 2.61 Å) and 1.2 P–O (1.62 Å) bonds per nm², for the two new faces together.", "The slab's two sides differ, so its energy and stress are their means, and any pair of numbers is in the order of the terminations.", "The slab is bare and stoichiometric. A learned potential (PET-OMat) chose its cut.", "The remaining notes are on the crystal's structure and ground state.", "The gap in r²SCAN is typically 20 to 30% too narrow, by our tests."], "caution": "Some of these results are doubtful; see the notes after them.", "values": {"mean_surface_energy_J_per_m2": null, "ionisation_energy_eV": null, "electron_affinity_eV": null}, "structure": {"cell": {"a": 9.571, "b": 9.497, "c": 10.398, "beta": 93.37}, "sites": [["Ca", "4a", 0, 0.008, 0], ["Ca", "4a", 0.1739, 0.3197, 0.4835], ["P", "4a", 0.1836, 0.3122, 0.9131], ["P", "4a", 0.3776, 0.0138, 0.5965], ["P", "4a", 0.4126, 0.2676, 0.7495], ["P", "4a", 0.4378, 0.2337, 0.2435], ["O", "4a", 0.0275, 0.1778, 0.3404], ["O", "4a", 0.0656, 0.3578, 0.8064], ["O", "4a", 0.1259, 0.215, 0.0074], ["O", "4a", 0.2446, 0.0808, 0.5447], ["O", "4a", 0.26, 0.4433, 0.9535], ["O", "4a", 0.2839, 0.2179, 0.8285], ["O", "4a", 0.3368, 0.1081, 0.1954], ["O", "4a", 0.3612, 0.3631, 0.6422], ["O", "4a", 0.3682, 0.3155, 0.3442], ["O", "4a", 0.4607, 0.1214, 0.6945], ["O", "4a", 0.4809, 0.0404, 0.0087], ["O", "4a", 0.4937, 0.311, 0.1324]], "relaxed_in": "r²SCAN", "starting_structure": "a measured one from the Crystallography Open Database", "slab": {"atoms": 108, "thickness_A": 17.3, "surface_cell": {"a": 6.74, "b": 12.15, "gamma": 88.2}}}, "ground_state": {"method": "r²SCAN", "program": "dft", "energy_above_hull_meV_per_atom": 0, "magnetic_order": "none"}, "notes_on_the_results": {"notes": ["As cut, the slab has an electric field inside, from a polar cut or from charge that passes between its sides, and it wasn't relaxed. Another termination of this face needn't have one. Such a field tilts a slab's levels, and makes its energy depend on its thickness. So its figures are unreliable, and none is given as a value."], "on_the_method": {"known_error": "None applies, since it gives no value."}}, "run_times": {"this_property": ["The learned potential PET-OMat, first guess at the structure, which DFT may not use (36 atoms): 17 s on 4 vCPUs (AMD EPYC).", "The learned potential PET-OMat, screening and relaxations of candidate slabs, 4 runs: from 2.6 min (at most 128 atoms, 1 face) to 12 min (at most 128 atoms, 12 faces) on 16 vCPUs, summing to 26 min.", "r²SCAN single point, 4 runs: from 28 s (72 atoms, 9 k-points, cell with vacuum) to 6.7 min (108 atoms, 45 k-points, cell with vacuum) on 16 vCPUs (AMD EPYC), summing to 10 min.", "r²SCAN single point, 2 runs (36 atoms): 24 s (30 k-points) and 25 s (3×3×3 k-mesh) on 4 vCPUs.", "r²SCAN single point, 2 runs: 11 s (36 atoms, 36 k-points) and 64 s (108 atoms, 6 k-points, cell with vacuum) on 16 vCPUs.", "r²SCAN relaxation in a fixed cell (108 atoms, 4 k-points, cell with vacuum, 8 steps): 91 s on 16 vCPUs (Intel Xeon).", "r²SCAN single point with band energies (36 atoms, 16 k-points, bands at 1 k-point): 19 s on 4 vCPUs (AMD EPYC).", "HSE06 single point with band energies (36 atoms, 16 k-points, bands at 1 k-point): 32 s on 16 vCPUs (AMD EPYC).", "Together these used 11 vCPU-hours.", "These runs were for 3 cuts of its faces together."]}}